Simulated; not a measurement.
{"formula": "KSrYWO6", "space_group": "F-43m", "property": "Bader charges", "method": {"name": "r²SCAN, with Bader's analysis of the density", "program": "our DFT code", "known_error": "In our tests on over 100 crystals, our DFT code's and VASP's mean charges of an element differed by 0.01 e in the median, and by about 0.3 e at most, in perchlorates, where our DFT code's match a calculation with all the electrons."}, "notes": ["A Bader charge is not an oxidation state: in a salt it's usually smaller, and in an alloy it also counts how the atoms share the space.", "Our own script averages the atoms' charges, and gives any maximum of the density on a bond between two like atoms of a non-metal or metalloid to those atoms.", "The values leave out spin–orbit coupling.", "The remaining notes are on the crystal's structure and ground state.", "The gap in r²SCAN is typically 20 to 30% too narrow, by our tests."], "structure": {"cell": {"a": 8.275}, "sites": [["K", "4a", 0, 0, 0], ["Sr", "4b", 0.5, 0.5, 0.5], ["Y", "4c", 0.25, 0.25, 0.25], ["W", "4d", 0.75, 0.75, 0.75], ["O", "24g", 0.5182, 0.25, 0.25]], "relaxed_in": "r²SCAN", "starting_structure": "a calculated one from the Materials Project"}, "values": {"mean_charges_e": {"K": 0.84, "Sr": 1.67, "Y": 2.23, "W": 3.18, "O": -1.32}, "mean_basin_volumes_Å3": {"K": 17.0, "Sr": 17.9, "Y": 11.8, "W": 8.4, "O": 14.4}}, "ground_state": {"method": "r²SCAN", "program": "our DFT code", "energy_above_hull_meV_per_atom": 28, "magnetic_order": "none"}, "run_times": {"this_property": ["Our DFT code, r²SCAN single point with Bader charges (10 atoms, 7×7×7 k-mesh): 18 s on 4 vCPUs (Intel Xeon)."]}}